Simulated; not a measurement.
{"formula": "MgMnSi4O10", "space_group": "P4/ncc", "property": "orbital make-up of the electronic states", "method": {"name": "r²SCAN+U (U = 1.7 eV on Mn), with Löwdin's projections of the states", "program": "our DFT code", "known_error": "In our tests on eleven compounds of Cr to Ni, VASP's U, which acts on other orbitals than our DFT code's, gave the d states 1 to 9 points more of the valence edge, in one made the lowest empty state another band's, and moved the d states' centre up by up to 0.4 eV and the anion's p down by up to 0.6 in the five where those were compared, while another choice of orbitals often changes a share by 10 to 60% of itself."}, "notes": ["Our DFT code projects the states on free atoms' orbitals, made orthogonal by Löwdin's method, and our own script averages over energy, so counts and shares are approximate.", "A shell's centre is the mean energy of the middle 80% of its filled states, over all its element's atoms, and its marks are the means around their 10% and 90% points. Its count includes its share of the bonds, so a formally empty shell has one too.", "What a shell has below the lowest energy that is counted, as in the 2s bands of N, O and F, is left out, so its count can be short.", "Energies are from the valence-band top, and states are counted down to −12 eV. A shell may have gaps between its marks, so its centre is a mean and needn't be a level. Weight in a distant band can pull a mark far out, and the centre too.", "The U lowers the filled states of the shell that it acts on and raises the empty ones, so these figures depend on its size.", "The shares of the highest filled and the lowest empty state are means over any states that are degenerate with them. Those within 0.3 eV can differ, since a flatter band nearby can outweigh that state.", "The remaining notes are on the crystal's structure and ground state.", "In our tests on oxides of divalent Mn or Ni, the gap in r²SCAN with a U was mostly too narrow, by up to 1.8 eV.", "r²SCAN+U can choose the wrong magnetic order, or give one to a crystal that really has none."], "caution": "Some of these results are doubtful; see the notes after them.", "structure": {"origin_choice": 2, "cell": {"a": 7.298, "c": 14.723}, "sites": [["Mg", "4b", 0.75, 0.25, 0], ["Mn", "4c", 0.25, 0.25, 0.0575], ["Si", "16g", 0.0117, 0.5935, 0.1446], ["O", "8f", 0.5618, 0.4382, 0.25], ["O", "16g", 0.0051, 0.1879, 0.8749], ["O", "16g", 0.0249, 0.6642, 0.4254]], "relaxed_in": "r²SCAN+U (U = 1.7 eV on Mn)", "starting_structure": "a calculated one from the Materials Project"}, "values": {"filled_shells": {"Mn 3d": {"electrons_per_atom": 5.1, "centre_eV": -2.85, "lower_mark_eV": -4.9, "upper_mark_eV": -0.7}, "Si 3p": {"electrons_per_atom": 0.9, "centre_eV": -6.34, "lower_mark_eV": -9.0, "upper_mark_eV": -3.4}, "O 2p": {"electrons_per_atom": 5.2, "centre_eV": -4.33, "lower_mark_eV": -8.4, "upper_mark_eV": -2.1}}, "shares_within_0.3_eV_of_the_valence_band_top_percent": {"Mn 3d": 52, "O 2p": 40, "Si 3p": 1, "the rest": 6}, "shares_within_0.3_eV_of_the_conduction_band_bottom_percent": {"Mn 3d": 27, "Si 3p": 4, "O 2p": 3, "the rest": 66}, "shares_of_the_highest_filled_state_percent": {"Mn 3d": 50, "O 2p": 42, "Si 3p": 1, "the rest": 6}, "shares_of_the_lowest_empty_state_percent": {"Mn 3d": 19, "Si 3p": 3, "O 2p": 1, "the rest": 77}}, "ground_state": {"method": "r²SCAN+U", "program": "our DFT code", "energy_above_hull_meV_per_atom": 70, "magnetic_order": "antiferromagnetic", "kind_of_order_is_decided_in_this_method": false}, "notes_on_the_results": {"notes": ["The rest of the states lies in shells that aren't named, such as most elements' outer s, or in no orbital, as between the atoms. At the conduction-band bottom it is so large that the named shells are a poor description. Most metals' empty p shells aren't projected on, so their neighbours' counts and shares take in part of that weight.", "The remaining notes are on the crystal's structure and ground state.", "The magnetic order is undecided, since the lowest states are too close to rank with confidence.", "The gap depends on the order: in r²SCAN+U and on the same k-points, another state, with a net moment of 2.5 μB per formula unit, has a gap that is 0.07 eV narrower."]}, "run_times": {"this_property": ["Our DFT code, r²SCAN+U single point with density of states (64 atoms, 48 k-points, 256-point k-mesh for the density of states, spin-polarised): 16 min on 16 vCPUs (Intel Xeon)."]}}